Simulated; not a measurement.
{"formula": "Ag6BrCl5", "space_group": "P3m1", "property": "orbital make-up of the electronic states", "method": {"name": "r²SCAN+rVV10, with Löwdin's projections of the states", "program": "our DFT code", "known_error": "In our tests on 61 crystals, our DFT code and VASP agreed within 0.05 eV on a centre and 1 point on a share nine times in ten, but another choice of orbitals often changes a share by 10 to 60% of itself, and typically moves a centre by 0.1 eV, or by 0.3 for an early metal's d and 0.7 for a metal's p."}, "notes": ["Our DFT code projects the states on free atoms' orbitals, made orthogonal by Löwdin's method, and our own script averages over energy, so counts and shares are approximate.", "A shell's centre is the mean energy of the middle 80% of its filled states, over all its element's atoms, and its marks are the means around their 10% and 90% points. Its count includes its share of the bonds, so a formally empty shell has one too.", "Energies are from the valence-band top, and states are counted down to −12 eV, or −17 for Br 4p and Cl 3p. A shell may have gaps between its marks, so its centre is a mean and needn't be a level. Weight in a distant band can pull a mark far out, and the centre too.", "The shares of the highest filled and the lowest empty state are means over any states that are degenerate with them. Those within 0.3 eV can differ, since a flatter band nearby can outweigh that state.", "These states are calculated without spin–orbit coupling, which would split Br 4p.", "The remaining notes are on the crystal's structure and ground state.", "r²SCAN+rVV10 puts Cu's and Ag's filled d levels too high, so such a compound's gap is typically 1 to 2 eV too narrow, and can close."], "caution": "Some of these results are doubtful; see the notes after them.", "values": {"filled_shells": {"Ag 4d": {"electrons_per_atom": 9.9, "centre_eV": -2.25, "lower_mark_eV": -4.1, "upper_mark_eV": -1.0}, "Br 4p": {"electrons_per_atom": 5.5, "centre_eV": -3.23, "lower_mark_eV": -4.7, "upper_mark_eV": -0.6}, "Cl 3p": {"electrons_per_atom": 5.6, "centre_eV": -3.29, "lower_mark_eV": -4.7, "upper_mark_eV": -0.8}}, "shares_within_0.3_eV_of_the_valence_band_top_percent": {"Ag 4d": 52, "Cl 3p": 36, "Br 4p": 11, "the rest": 1}, "shares_within_0.3_eV_of_the_conduction_band_bottom_percent": {"Cl 3p": 4, "Br 4p": 2, "Ag 4d": 1, "the rest": 93}, "shares_of_the_highest_filled_state_percent": {"Ag 4d": 51, "Cl 3p": 32, "Br 4p": 17, "the rest": 1}, "shares_of_the_lowest_empty_state_percent": {"Ag 4d": 1, "Br 4p": 1, "the rest": 98}}, "structure": {"cell": {"a": 4.475, "c": 17.155}, "sites": [["Ag", "1a", 0, 0, 0], ["Ag", "1a", 0, 0, 0.3263], ["Ag", "1a", 0, 0, 0.656], ["Ag", "1b", "1/3", "2/3", 0.1693], ["Ag", "1b", "1/3", "2/3", 0.8092], ["Ag", "1c", "2/3", "1/3", 0.4933], ["Br", "1a", 0, 0, 0.8313], ["Cl", "1a", 0, 0, 0.1657], ["Cl", "1a", 0, 0, 0.4921], ["Cl", "1b", "1/3", "2/3", 0.6477], ["Cl", "1b", "1/3", "2/3", 1.0029], ["Cl", "1c", "2/3", "1/3", 0.3283]], "relaxed_in": "r²SCAN+rVV10", "starting_structure": "a calculated one, made by putting other elements into a structure from the Materials Project or the Crystallography Open Database and relaxing it with the learned potential PET-OMat"}, "ground_state": {"method": "r²SCAN+rVV10", "program": "our DFT code", "energy_above_hull_meV_per_atom": 81, "magnetic_order": "none"}, "notes_on_the_results": {"notes": ["The rest of the states lies in shells that aren't named, such as most elements' outer s, or in no orbital, as between the atoms. At the conduction-band bottom it is so large that the named shells are a poor description. Most metals' empty p shells aren't projected on, so their neighbours' counts and shares take in part of that weight.", "The remaining notes are on the crystal's structure and ground state.", "The crystal's relaxation moved far from the starting structure.", "The crystal's strongest bonds, judged by their lengths, formed layers before its relaxation, and now form a three-dimensional network.", "Another structure of this formula, one from Alexandria in space group C2/m, lies 80 meV per atom below the crystal."]}, "run_times": {"this_property": ["Our DFT code, r²SCAN+rVV10 single point with density of states (12 atoms, 147 k-points, 784-point k-mesh for the density of states): 17 s on 16 vCPUs (AMD EPYC)."]}}